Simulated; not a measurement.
{"formula": "Tl(IO3)3", "space_group": "R-3", "property": "effective masses", "method": {"name": "r²SCAN+rVV10 without spin–orbit coupling or phonons, as the bare bands' conductivity masses, averaged over each edge's carriers at 300 K", "program": "The DFT code and BoltzTraP2 26.3.1", "known_error": "We have no test on bands as narrow as its holes', whose masses depend strongly on the functional, and whose real carriers often hop as small polarons, while in our tests the electrons' masses of 12 semiconductors were 8% off HSE06's."}, "notes": ["A carrier's mass is the harmonic mean over directions.", "The distance to the next band is the least at one k-point, among the states within 0.1 eV of the edge.", "Coordinates of k are in the reciprocal axes of the conventional cell.", "The remaining notes are on the crystal's structure and ground state.", "The gap in r²SCAN+rVV10 is typically 20 to 30% too narrow, by our tests."], "structure": {"cell": {"a": 9.829, "c": 14.155}, "sites": [["Tl", "6c", 0, 0, 0.1751], ["I", "18f", 0.0033, 0.2958, 0.5837], ["O", "18f", 0.0379, 0.1914, 0.2779], ["O", "18f", 0.0357, 0.7546, 0.5407], ["O", "18f", 0.0522, 0.2101, 0.9113]], "relaxed_in": "r²SCAN+rVV10", "starting_structure": "a calculated one from the Materials Project"}, "values": {"electron_mass_mₑ": 1.5, "electron_masses_by_direction_mₑ": {"in the ab plane": 1.2, "along c": 2.6}, "electron_density_of_states_mass_mₑ": 1.6, "effective_density_of_conduction_states_at_300_K_per_cm3": 4.9e+19, "conduction_bottom_at": "zone-boundary point k = (0, 0, 1.5)", "distance_to_the_next_conduction_band_eV": 0.61, "hole_mass_mₑ": 5.2, "hole_masses_by_direction_mₑ": {"in the ab plane": 6.4, "along c": 3.8}, "hole_density_of_states_mass_mₑ": 11, "effective_density_of_valence_states_at_300_K_per_cm3": 8.9e+20, "valence_top_at": "near k = (0.04, 0.26, 0.89)", "distance_to_the_next_valence_band_eV": 0.0}, "ground_state": {"method": "r²SCAN+rVV10", "program": "dft", "energy_above_hull_meV_per_atom": 0, "magnetic_order": "none"}, "run_times": {"this_property": ["r²SCAN+rVV10 single point with band energies, 5 runs (26 atoms, 3×3×3 k-mesh): from 10 s (bands at 30 k-points) to 32 s (bands at 320 k-points) on 16 vCPUs (AMD EPYC), summing to 1.9 min.", "r²SCAN+rVV10 single point with band energies (26 atoms, 3×3×3 k-mesh, bands at 1 k-point): 10 s on 4 vCPUs (AMD EPYC).", "BoltzTraP2, band interpolation and Boltzmann transport (26 atoms, 10 bands, 332 irreducible k-points): 5 s on 4 vCPUs (AMD EPYC).", "Together these used 32 vCPU-minutes."]}}